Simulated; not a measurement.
{"formula": "PtGa2Cl8", "space_group": "C2/m", "property": "effective masses", "method": {"name": "r²SCAN+rVV10 without spin–orbit coupling or phonons, as the bare bands' conductivity masses, averaged over each edge's carriers at 300 K", "program": "The DFT code and BoltzTraP2 26.3.1"}, "notes": ["A carrier's mass is the harmonic mean over directions.", "The distance to the next band is the least at one k-point, among the states within 0.1 eV of the edge.", "Spin–orbit coupling on its heavy atoms can change the masses markedly.", "Values are capped at 50 mₑ. A heavier mass is only rough, and the interpolation's noise can make it far too light.", "Coordinates of k are in the reciprocal axes of the conventional cell.", "The remaining notes are on the crystal's structure and ground state.", "In a crystal of molecules, the gap in r²SCAN+rVV10 was typically 35 to 45% narrower than by G₀W₀ in our tests.", "With spin–orbit coupling a gap in r²SCAN+rVV10 is usually too narrow, so it needn't be nearer the real one than the gap without."], "caution": "The crystal's structure or ground state is in some doubt; see the notes after the results.", "values": {"electron_mass_mₑ": 6.8, "electron_masses_by_direction_mₑ": {"along b": 2.4, "at 10° from [101]": 38, "at 19° from [10−1]": "over 50"}, "electron_density_of_states_mass_mₑ": 14, "effective_density_of_conduction_states_at_300_K_per_cm3": 1.3e+21, "conduction_bottom_at": "zone-boundary point k = (0.5, 0.5, 0)", "distance_to_the_next_conduction_band_eV": 1.66, "hole_mass_mₑ": 8.5, "hole_masses_by_direction_mₑ": {"along a": 4.0, "along b": 12, "normal to the ab plane": "over 50"}, "hole_density_of_states_mass_mₑ": 17, "effective_density_of_valence_states_at_300_K_per_cm3": 1.8e+21, "valence_top_at": "zone-boundary point k = (0.5, 0.5, −0.5)", "distance_to_the_next_valence_band_eV": 0.0}, "structure": {"cell": {"a": 11.807, "b": 7.044, "c": 7.044, "beta": 94.96}, "sites": [["Pt", "2a", 0, 0, 0], ["Ga", "4i", 0.2205, 0, 0.3218], ["Cl", "4i", 0.1685, 0, 0.6051], ["Cl", "4i", 0.3971, 0, 0.292], ["Cl", "8j", 0.1218, 0.2247, 0.1416]], "relaxed_in": "r²SCAN+rVV10", "starting_structure": "a calculated one from the Open Quantum Materials Database"}, "ground_state": {"method": "r²SCAN+rVV10", "program": "dft", "energy_above_hull_meV_per_atom": 19, "magnetic_order": "none"}, "notes_on_the_results": {"notes": ["Electrons, whose edge lies at the zone-boundary point k = (0.5, 0.5, 0): 2.44 mₑ along b, 38.1 at 10° from [101] and 240 at 19° from [10−1], with a harmonic mean of 6.81. Their density-of-states mass, with all bands and valleys, is 13.8 mₑ. At the edge's own wavevector, the next band lies 2.12 eV higher. Among the states within 0.1 eV of the edge, that vertical distance falls to about 1.66 eV.", "The valence band comes within 0.02 eV of its top at the zone-boundary point k = (0.5, 0.5, 0) too.", "Holes, whose edge lies at the zone-boundary point k = (0.5, 0.5, −0.5): 3.98 mₑ along a, 11.5 along b and 72 normal to the ab plane, with a harmonic mean of 8.53. Their band comes within 0.02 eV of that edge at the zone-boundary point k = (0.5, 0.5, 0), where the gap counts as direct. Their density-of-states mass, with all bands and valleys, is 17.4 mₑ. At the edge's own wavevector, the next band lies 0.20 eV lower. Among the states within 0.1 eV of the edge, that vertical distance falls to zero.", "The remaining notes are on the crystal's structure and ground state.", "Learned potentials relaxed some other structures of this formula and put them higher, and DFT didn't calculate them, so one may still be lower."], "on_the_method": {"known_error": "We have no test on crystals of molecules or on bands as narrow as its electrons' and holes', whose masses depend strongly on the functional, and whose real carriers often hop as small polarons."}}, "run_times": {"this_property": ["r²SCAN+rVV10 single point with band energies, 5 runs (11 atoms, 36 k-points): from 8 s (bands at 55 k-points) to 17 s (bands at 292 k-points) on 16 vCPUs (Intel Xeon), summing to 62 s.", "BoltzTraP2, band interpolation and Boltzmann transport (11 atoms, 4 bands, 580 irreducible k-points): 9 s on 4 vCPUs (Intel Xeon).", "Together these used 17 vCPU-minutes."]}}